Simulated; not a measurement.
{"formula": "NaRh2SiP", "space_group": "I4mm", "property": "relaxed structure and formation energy", "method": {"name": "r²SCAN", "program": "dft", "known_error": "On compounds other than oxides and halides in our tests, it missed measured formation enthalpies by 0.06 eV per atom and volumes by 1.6% on average. Its competing phases and elements may have used any of our builds. Put on one zero, their energies agreed within 0.13 meV per atom in nine of ten, but about one magnetic run in fifty ended in another state."}, "notes": ["A learned potential took the relaxation's first steps, and DFT finished it. No distortion of lower symmetry was looked for, except any that an order of spins or orbitals brings, so the crystal may be unstable against one.", "The hull is built from a list of measured and predicted phases of these elements, in the same method. Most of those were relaxed by a learned potential and then loosely by DFT, which in a few left the potential's cell as it was.", "In our tests the cohesive energies of 22 transition metals missed by 0.4 eV per atom on average, and a compound carries its elements' errors in proportion.", "The states at the Fermi level are averaged over about 0.1 eV.", "Our list of phases has no other structure of this formula, so none was compared."], "values": {"formation_energy_eV_per_atom": -0.784, "energy_above_hull_meV_per_atom": 0, "cohesive_energy_eV_per_atom": 4.79, "band_gap_eV": 0.0, "states_at_fermi_level_per_eV_per_atom": 0.3, "unenhanced_sommerfeld_coefficient_mJ_per_K2_per_mol_of_atoms": 0.71, "density_g_per_cm3": 6.1, "volume_Å3_per_atom": 15.67, "magnetic_order": "none", "dimensions_of_bonding": 3, "is_polar": true, "nearest_neighbours_Å": {"Rh–P": 2.34, "Rh–Si": 2.37, "Na–P": 3.07}, "neighbours": {"Na": "4 P at 3.07 Å and 4 Si at 3.08 Å [1 more Si at 3.69 Å]", "Rh": "2 P at 2.34 Å, 2 Si at 2.37 Å and 4 Rh at 2.83 Å", "Si": "4 Rh at 2.37 Å, 1 P at 2.41 Å and 4 Na at 3.08 Å [1 more Na at 3.69 Å]", "P": "4 Rh at 2.34 Å, 1 Si at 2.41 Å and 4 Na at 3.07 Å"}, "shortest_distances_of_other_pairs_Å": {"Na–Rh": 3.13}, "lowest_mixture_of_other_formulas": [{"formula": "Rh3Si2", "space_group": "P-3m1", "share_of_atoms": 0.5, "formation_energy_eV_per_atom": -0.858, "structure_is_from": "the Materials Project"}, {"formula": "Na2RhP2", "space_group": "P4/mbm", "share_of_atoms": 0.5, "formation_energy_eV_per_atom": -0.693, "structure_is_from": "OQMD"}], "energy_above_that_mixture_meV_per_atom": -8}, "structure": {"cell": {"a": 4.001, "c": 9.789}, "sites": [["Na", "2a", 0, 0, 0], ["Rh", "4b", 0, 0.5, 0.2465], ["Si", "2a", 0, 0, 0.3767], ["P", "2a", 0, 0, 0.623]], "relaxed_in": "r²SCAN", "before_relaxation": {"source": "a calculated one from the Open Quantum Materials Database", "space_group": "I4mm", "cell": {"a": 4.041, "c": 9.823}, "sites": [["Na", "2a", 0, 0, 0], ["Rh", "4b", 0, 0.5, 0.2476], ["Si", "2a", 0, 0, 0.3785], ["P", "2a", 0, 0, 0.6242]]}}, "notes_on_the_results": {"notes": ["Through its 4 P, Na shares edges with 4 Na, and corners with 4 Na (Na–P–Na 134°). That count leaves out Rh and Si.", "The formation energy is relative to bcc Na, fcc Rh, diamond Si and black P (measured enthalpies usually start from red P or else from white P, which lies higher).", "The relaxed crystal is itself among the listed phases, one from OQMD.", "No lower state came from starting with parallel spins."]}, "run_times": {"relaxation_and_ground_state": ["The learned potential PET-MAD, first guess at the structure, which DFT may not use (5 atoms): 12 s on 4 vCPUs (Intel Xeon).", "r²SCAN single point, 5 runs (5 atoms): from 4 s (400 k-points, light settings) to 11 s (128 k-points, spin-polarised) on 4 vCPUs (Intel Xeon), summing to 34 s.", "r²SCAN relaxation, 2 runs (5 atoms): 13 s (512 k-points, 4 steps) and 13 s (1,125 k-points, 5 steps) on 4 vCPUs (Intel Xeon).", "r²SCAN single point with band energies (5 atoms, 576 k-points, bands at 284 k-points): 11 s on 4 vCPUs (Intel Xeon).", "Together these used 5.5 vCPU-minutes."]}}